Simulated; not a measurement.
{"formula": "C16H8O10Sc2", "space_group": "I4_122", "property": "orbital make-up of the electronic states", "method": {"name": "r²SCAN+rVV10, with Löwdin's projections of the states", "program": "our DFT code", "known_error": "In our tests on 61 crystals, our DFT code and VASP agreed within 0.05 eV on a centre and 1 point on a share nine times in ten, but another choice of orbitals often changes a share by 10 to 60% of itself, and typically moves a centre by 0.1 eV, or by 0.3 for an early metal's d and 0.7 for a metal's p."}, "notes": ["Our DFT code projects the states on free atoms' orbitals, made orthogonal by Löwdin's method, and our own script averages over energy, so counts and shares are approximate.", "A shell's centre is the mean energy of the middle 80% of its filled states, over all its element's atoms, and its marks are the means around their 10% and 90% points. Its count includes its share of the bonds, so a formally empty shell has one too.", "What a shell has below the lowest energy that is counted, as in the 2s bands of N, O and F, is left out, so its count can be short.", "Energies are from the valence-band top, and states are counted down to −12 eV. A shell may have gaps between its marks, so its centre is a mean and needn't be a level. Weight in a distant band can pull a mark far out, and the centre too.", "The shares of the highest filled and the lowest empty state are means over any states that are degenerate with them. Those within 0.3 eV can differ, since a flatter band nearby can outweigh that state.", "The rest of the states lies in shells that aren't named, such as most elements' outer s, or in no orbital, as between the atoms. Most metals' empty p shells aren't projected on, so their neighbours' counts and shares take in part of that weight.", "The d shell of Sc is wide enough to take in part of the neighbours' states, so its weight in the filled states can be too high.", "The remaining notes are on the crystal's structure and ground state.", "The gap in r²SCAN+rVV10 is typically 20 to 30% too narrow, by our tests."], "structure": {"cell": {"a": 15.372, "c": 12.447}, "sites": [["Sc", "8e", 0.1836, 0.8164, 0], ["H", "8c", 0, 0, 0.1279], ["H", "8f", 0.693, 0.25, 0.125], ["H", "16g", 0.0636, 0.6245, 0.8254], ["C", "8c", 0, 0, 0.2148], ["C", "8c", 0, 0, 0.4407], ["C", "16g", 0.0365, 0.5689, 0.8669], ["C", "16g", 0.038, 0.5682, 0.9788], ["C", "16g", 0.082, 0.6403, 0.0377], ["O", "8f", 0.7555, 0.25, 0.125], ["O", "16g", 0.0995, 0.7087, 0.9862], ["O", "16g", 0.1006, 0.6277, 0.1352]], "relaxed_in": "r²SCAN+rVV10", "starting_structure": "a measured one from the Crystallography Open Database"}, "values": {"filled_shells": {"Sc 3d": {"electrons_per_atom": 1.1, "centre_eV": -3.53, "lower_mark_eV": -7.1, "upper_mark_eV": -1.2}, "H 1s": {"electrons_per_atom": 0.6, "centre_eV": -5.35, "lower_mark_eV": -9.3, "upper_mark_eV": -3.0}, "C 2p": {"electrons_per_atom": 2.6, "centre_eV": -4.64, "lower_mark_eV": -9.4, "upper_mark_eV": -0.8}, "O 2p": {"electrons_per_atom": 4.8, "centre_eV": -3.12, "lower_mark_eV": -6.8, "upper_mark_eV": -0.9}}, "shares_within_0.3_eV_of_the_valence_band_top_percent": {"C 2p": 93, "O 2p": 6, "the rest": 1}, "shares_within_0.3_eV_of_the_conduction_band_bottom_percent": {"C 2p": 68, "Sc 3d": 17, "O 2p": 12, "the rest": 3}, "shares_of_the_highest_filled_state_percent": {"C 2p": 94, "O 2p": 5, "the rest": 1}, "shares_of_the_lowest_empty_state_percent": {"C 2p": 65, "Sc 3d": 21, "O 2p": 11, "the rest": 3}}, "ground_state": {"method": "r²SCAN+rVV10", "program": "our DFT code", "energy_above_hull_meV_per_atom": 170, "magnetic_order": "none"}, "run_times": {"this_property": ["Our DFT code, r²SCAN+rVV10 single point with density of states (72 atoms, 3×3×3 k-mesh, 6×6×6 k-mesh for the density of states): 4.6 min on 16 vCPUs (AMD EPYC)."]}}